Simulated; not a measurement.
{"material": "amorphous Al₁O₁.₂₉N₀.₁₄ on Si", "family": "amorphous insulators on silicon, germanium and other cubic channels", "design": {"channel": "Si", "host": "Al", "guest": null, "share": 0.2, "nitrogen": 0.1}, "what": "one periodic stack of amorphous Al₁O₁.₂₉N₀.₁₄ and Si(001), with two interfaces", "formula": "Al58N10O88Si88", "method": "A stack is periodic, with two abrupt interfaces on Si(001), and has no native oxide, interlayer, hydrogen or fixed charge. The insulator has just enough extra anions to take the electrons of the faces' cut bonds. The insulator was melted and quenched between the faces by the learned potential PET-MAD, with every mass set to 25 u, under restraints that keep the channel whole, its back bonds free of anions, the anions apart and the film unpolarised. Then r²SCAN relaxed it for up to about eight steps at one k-point, with the channel's inner planes held, and lined up the two sides by the potentials at their atoms. The insulator's edges are medians over 6 cells of the glass alone, which PET-MAD quenched and r²SCAN relaxed. They are from PBE0 with 1/ε∞ of exact exchange, in one snapshot of PET-MAD's zero-point and 300 K vibrations. The channel's edges are HSE06's at r²SCAN's lattice, with the valence edge raised as spin–orbit coupling raises r²SCAN's. The code is our DFT code, but for the channel's lattice and spin–orbit shift and the glass's ε∞, which are VASP's.", "check_against_measurements": {"summary": "This method failed its check, against internal photoemission from one group on 12 channels and photoemission from seven groups on silicon. Between channels, a change in the insulator's conduction edge over the channel's valence edge was 0.68 eV off (root mean square), where 0.5 was allowed and predicting no change gives 0.70. A change of insulator was 0.69 eV off for electrons, against 0.64, and 0.87 for holes, against 0.92. Without silica, both were about twice as far off as predicting no change. Against internal photoemission, the conduction edges of insulators other than silica lay 0.5 eV too low on silicon, on average, and 0.5 eV too high on germanium. Barriers for holes were 0.7 eV too high on average, and Al₂O₃'s and HfO₂'s on silicon 0.9 to 2.3 eV too high. Nine of the alloy channels weren't compared, SiGe among them. The channel's gap, which the barrier for electrons subtracts, is unchecked, as are the density, the permittivity and the bonds.", "properties": {}}, "caveats": ["The potential feels no long-range field, and it sets where the ions near the interface end up, and so the interface's dipole. Melting eight pairs again in r²SCAN moved their mean barriers by up to 0.7 eV, and the standard errors leave that out.", "A stack has a gap if r²SCAN gives it over 0.3 eV at its one k-point. The others are averaged in, and the mean is unsound if they are the majority.", "By our own rule, a cell is partly crystallised if its cations' strongest Bragg peak is over half a perfect crystal's. Glassy ones have 0.15 to 0.4 of it, and some lie between.", "The hybrid's gaps of these glasses can miss those of real films by about 2 eV either way. Silica's is 9.9 eV against a measured 8.9 (Afanas'ev and Stesmans, 2000)."], "why_null": "On silicon, melts by this potential put the conduction edges of Al₂O₃, AlN and ZrO₂ 0.9 to 1.7 eV below those from internal photoemission, so such melts' barriers are left null where the cations are mostly Al or mostly Zr.", "against_photoemission": "This very pair wasn't compared. In the check's Al₂O₃ on Si, the insulator's conduction edge over the channel's valence edge is 1.37 eV below the median of 4 series of measurements (whose values span 0.6 eV), and the barrier for holes is 1.87 eV above the median of 6 series of measurements (whose values span 1.0 eV). Nitrogen moves the valence edge, and this design may miss by another amount.", "this_stack": {"electron_barrier_ev": null, "hole_barrier_ev": null, "r2scan_gap_at_one_k_point_ev": 0.954}, "mean_of_all_stacks": {"electron_barrier_ev": null, "hole_barrier_ev": null, "percent_with_a_gap": 60.0}, "partly_crystallised": false, "strongest_bragg_peak_of_the_cations": 0.177, "mean_atom_of_the_channel_faces": {"bonds_to_insulator_anions": 2.0, "bonds_to_insulator_cations": 0.062, "bonds_along_the_face": 0.0, "share_with_under_four_bonds": 0.0}, "largest_force_left_ev_angstrom": 0.092, "quench_ps": 14.1, "structure_from_learned_potential": {"lattice_angstrom": [[10.88, 0.0, 0.0], [0.0, 10.88, 0.0], [0.0, 0.0, 31.19]], "sites_fractional": [["Si", 0.0145, 0.04, 0.4369], ["Si", 0.2343, 0.2284, 0.4345], ["Si", 0.0397, 0.5076, 0.4338], ["Si", 0.2341, 0.731, 0.4376], ["Si", 0.5393, 0.0284, 0.4452], ["Si", 0.7341, 0.2501, 0.4377], ["Si", 0.5311, 0.538, 0.4402], ["Si", 0.7504, 0.7157, 0.4439], ["Si", 0.1395, 0.3718, 0.3884], ["Si", 0.3854, 0.1185, 0.3969], ["Si", 0.1207, 0.8797, 0.3974], ["Si", 0.3851, 0.6356, 0.3938], ["Si", 0.6214, 0.3844, 0.3942], ["Si", 0.8753, 0.1406, 0.3922], ["Si", 0.6398, 0.8731, 0.4008], ["Si", 0.8789, 0.6125, 0.3945], ["Si", 0.0028, 0.2554, 0.3474], ["Si", 0.2526, 0.9982, 0.3517], ["Si", 0.9985, 0.7507, 0.3516], ["Si", 0.2616, 0.5065, 0.3486], ["Si", 0.499, 0.2519, 0.3508], ["Si", 0.753, 0.0011, 0.3516], ["Si", 0.5088, 0.7608, 0.3511], ["Si", 0.751, 0.4984, 0.3491], ["Si", 0.125, 0.125, 0.3052], ["Si", 0.375, 0.375, 0.3052], ["Si", 0.125, 0.625, 0.3052], ["Si", 0.375, 0.875, 0.3052], ["Si", 0.625, 0.125, 0.3052], ["Si", 0.875, 0.375, 0.3052], ["Si", 0.625, 0.625, 0.3052], ["Si", 0.875, 0.875, 0.3052], ["Si", 0.0, 0.0, 0.2616], ["Si", 0.25, 0.25, 0.2616], ["Si", 0.0, 0.5, 0.2616], ["Si", 0.25, 0.75, 0.2616], ["Si", 0.5, 0.0, 0.2616], ["Si", 0.75, 0.25, 0.2616], ["Si", 0.5, 0.5, 0.2616], ["Si", 0.75, 0.75, 0.2616], ["Si", 0.125, 0.375, 0.218], ["Si", 0.375, 0.125, 0.218], ["Si", 0.125, 0.875, 0.218], ["Si", 0.375, 0.625, 0.218], ["Si", 0.625, 0.375, 0.218], ["Si", 0.875, 0.125, 0.218], ["Si", 0.625, 0.875, 0.218], ["Si", 0.875, 0.625, 0.218], ["Si", 0.0, 0.25, 0.1744], ["Si", 0.25, 0.0, 0.1744], ["Si", 0.0, 0.75, 0.1744], ["Si", 0.25, 0.5, 0.1744], ["Si", 0.5, 0.25, 0.1744], ["Si", 0.75, 0.0, 0.1744], ["Si", 0.5, 0.75, 0.1744], ["Si", 0.75, 0.5, 0.1744], ["Si", 0.125, 0.125, 0.1308], ["Si", 0.375, 0.375, 0.1308], ["Si", 0.125, 0.625, 0.1308], ["Si", 0.375, 0.875, 0.1308], ["Si", 0.625, 0.125, 0.1308], ["Si", 0.875, 0.375, 0.1308], ["Si", 0.625, 0.625, 0.1308], ["Si", 0.875, 0.875, 0.1308], ["Si", 0.9978, 0.0016, 0.0853], ["Si", 0.2531, 0.2502, 0.0896], ["Si", 0.9947, 0.5049, 0.0878], ["Si", 0.248, 0.7568, 0.0865], ["Si", 0.4975, 0.0009, 0.0861], ["Si", 0.7507, 0.2512, 0.0886], ["Si", 0.4994, 0.4995, 0.0878], ["Si", 0.7495, 0.7546, 0.0853], ["Si", 0.1287, 0.3786, 0.0496], ["Si", 0.3737, 0.1321, 0.0439], ["Si", 0.1324, 0.8879, 0.0403], ["Si", 0.3817, 0.6331, 0.0454], ["Si", 0.628, 0.3743, 0.0456], ["Si", 0.8695, 0.1315, 0.0429], ["Si", 0.6289, 0.8866, 0.0408], ["Si", 0.8765, 0.6293, 0.0409], ["Si", 0.0127, 0.2512, 0.0059], ["Si", 0.2257, 0.0502, 0.9966], ["Si", 0.0284, 0.7369, 0.0009], ["Si", 0.2329, 0.5237, 0.0083], ["Si", 0.5184, 0.2391, 0.0021], ["Si", 0.7289, 0.0347, 0.9946], ["Si", 0.5253, 0.7356, 0.0016], ["Si", 0.726, 0.5172, 0.001], ["O", 0.9823, 0.0768, 0.8922], ["Al", 0.9831, 0.2708, 0.5907], ["O", 0.8984, 0.4471, 0.7968], ["Al", 0.718, 0.2364, 0.852], ["Al", 0.1028, 0.4311, 0.9348], ["N", 0.7311, 0.1939, 0.6442], ["O", 0.5418, 0.8846, 0.7202], ["Al", 0.6304, 0.4751, 0.9003], ["Al", 0.6058, 0.6152, 0.5283], ["O", 0.641, 0.1384, 0.4522], ["O", 0.7298, 0.0644, 0.8665], ["Al", 0.5872, 0.2373, 0.6662], ["Al", 0.0645, 0.075, 0.835], ["O", 0.8347, 0.2975, 0.5678], ["Al", 0.5528, 0.7666, 0.6815], ["O", 0.4595, 0.1352, 0.6654], ["O", 0.5784, 0.1924, 0.568], ["O", 0.8586, 0.3297, 0.8733], ["O", 0.2681, 0.2884, 0.6302], ["O", 0.5451, 0.9098, 0.5809], ["O", 0.2374, 0.5225, 0.5326], ["O", 0.7569, 0.7144, 0.7994], ["Al", 0.5777, 0.0362, 0.5426], ["Al", 0.0976, 0.8047, 0.5688], ["O", 0.1302, 0.6243, 0.4453], ["O", 0.5542, 0.2588, 0.7239], ["O", 0.939, 0.9742, 0.8161], ["Al", 0.7599, 0.547, 0.8056], ["Al", 0.3896, 0.8637, 0.5972], ["Al", 0.3193, 0.6739, 0.5313], ["N", 0.0066, 0.2878, 0.6491], ["Al", 0.8719, 0.4194, 0.9218], ["O", 0.4665, 0.0745, 0.8746], ["O", 0.3472, 0.902, 0.8149], ["O", 0.3273, 0.2227, 0.8211], ["Al", 0.4215, 0.8887, 0.7608], ["O", 0.0428, 0.6639, 0.55], ["N", 0.9732, 0.3294, 0.9582], ["O", 0.8726, 0.5364, 0.6793], ["Al", 0.5323, 0.3487, 0.5756], ["O", 0.8015, 0.1952, 0.7996], ["O", 0.8934, 0.7796, 0.6809], ["N", 0.8701, 0.8085, 0.8756], ["O", 0.4552, 0.3223, 0.9655], ["O", 0.6284, 0.6274, 0.9964], ["Al", 0.3296, 0.0032, 0.9004], ["O", 0.7431, 0.0509, 0.5457], ["O", 0.0618, 0.8877, 0.7165], ["Al", 0.9833, 0.368, 0.8361], ["O", 0.4678, 0.6649, 0.5506], ["Al", 0.3153, 0.1174, 0.6399], ["Al", 0.7368, 0.1742, 0.5863], ["O", 0.6699, 0.6934, 0.718], ["O", 0.792, 0.9872, 0.9506], ["Al", 0.1842, 0.9978, 0.7299], ["Al", 0.7267, 0.7298, 0.8581], ["O", 0.479, 0.7706, 0.9553], ["Al", 0.5484, 0.3513, 0.7705], ["Al", 0.3965, 0.1706, 0.7174], ["O", 0.9426, 0.0286, 0.4818], ["Al", 0.1669, 0.7382, 0.7417], ["N", 0.2265, 0.1192, 0.6925], ["O", 0.3804, 0.3571, 0.5573], ["O", 0.3951, 0.0612, 0.7601], ["Al", 0.1252, 0.6092, 0.8132], ["Al", 0.4071, 0.6194, 0.7961], ["O", 0.4531, 0.4877, 0.4815], ["O", 0.6394, 0.945, 0.8038], ["O", 0.3421, 0.8438, 0.8974], ["O", 0.1236, 0.4593, 0.8372], ["O", 0.6199, 0.1375, 0.9844], ["O", 0.5196, 0.365, 0.6344], ["Al", 0.3059, 0.6473, 0.6567], ["Al", 0.337, 0.41, 0.5048], ["O", 0.4928, 0.549, 0.9168], ["O", 0.9281, 0.0412, 0.6725], ["Al", 0.0502, 0.185, 0.9275], ["O", 0.0862, 0.3809, 0.5684], ["O", 0.9908, 0.5376, 0.9125], ["Al", 0.9722, 0.8118, 0.8235], ["O", 0.0707, 0.237, 0.8272], ["Al", 0.8751, 0.1973, 0.6714], ["Al", 0.8989, 0.922, 0.7088], ["Al", 0.7867, 0.0251, 0.797], ["O", 0.0307, 0.7171, 0.7789], ["O", 0.1306, 0.1287, 0.4491], ["N", 0.1062, 0.1427, 0.9812], ["Al", 0.9371, 0.9755, 0.6175], ["Al", 0.0507, 0.788, 0.6689], ["Al", 0.6548, 0.8071, 0.7615], ["O", 0.5054, 0.9982, 0.4954], ["N", 0.2467, 0.612, 0.7718], ["O", 0.1383, 0.3026, 0.9014], ["Al", 0.3923, 0.4252, 0.9298], ["O", 0.3795, 0.549, 0.694], ["O", 0.7929, 0.917, 0.6141], ["O", 0.8483, 0.7597, 0.4802], ["Al", 0.163, 0.2748, 0.6785], ["O", 0.2782, 0.2886, 0.4791], ["Al", 0.8798, 0.7028, 0.5313], ["Al", 0.2912, 0.4739, 0.7366], ["Al", 0.6823, 0.8202, 0.5948], ["Al", 0.0484, 0.507, 0.5301], ["O", 0.7762, 0.3189, 0.4811], ["Al", 0.4641, 0.2454, 0.8572], ["O", 0.3348, 0.3298, 0.7089], ["O", 0.793, 0.935, 0.7484], ["N", 0.7176, 0.5619, 0.8623], ["O", 0.2895, 0.5183, 0.6225], ["O", 0.6884, 0.4342, 0.7712], ["O", 0.9566, 0.8709, 0.5502], ["Al", 0.7825, 0.4034, 0.5274], ["O", 0.4299, 0.4621, 0.7776], ["N", 0.6388, 0.6247, 0.4688], ["Al", 0.8152, 0.3298, 0.7666], ["O", 0.0009, 0.7757, 0.9521], ["O", 0.6095, 0.3145, 0.8885], ["O", 0.1253, 0.4161, 0.7106], ["O", 0.6605, 0.723, 0.6408], ["N", 0.1109, 0.7374, 0.8557], ["Al", 0.7791, 0.6635, 0.6775], ["O", 0.88, 0.2975, 0.7182], ["O", 0.3152, 0.0024, 0.604], ["O", 0.3033, 0.0307, 0.9532], ["O", 0.2508, 0.4729, 0.9556], ["O", 0.1513, 0.0434, 0.7836], ["Al", 0.9963, 0.7104, 0.9016], ["O", 0.2863, 0.7572, 0.4855], ["O", 0.7382, 0.4702, 0.9481], ["O", 0.9642, 0.1012, 0.5808], ["O", 0.3786, 0.6614, 0.8509], ["O", 0.6341, 0.4539, 0.5488], ["Al", 0.8974, 0.0131, 0.5326], ["Al", 0.217, 0.3144, 0.85], ["O", 0.2605, 0.7773, 0.573], ["Al", 0.9705, 0.4166, 0.6879], ["O", 0.0651, 0.8666, 0.6217], ["O", 0.3591, 0.3553, 0.8809], ["O", 0.2767, 0.8584, 0.7354], ["O", 0.4121, 0.7688, 0.6471], ["Al", 0.8509, 0.9764, 0.8985], ["Al", 0.3778, 0.4108, 0.6578], ["Al", 0.4622, 0.7235, 0.9015], ["O", 0.5933, 0.8138, 0.8768], ["O", 0.1228, 0.6185, 0.9959], ["O", 0.2127, 0.0477, 0.863], ["O", 0.1651, 0.6874, 0.6838], ["Al", 0.2755, 0.7926, 0.8502], ["O", 0.8772, 0.5315, 0.5332], ["O", 0.5007, 0.7414, 0.7791], ["Al", 0.2429, 0.4095, 0.5834], ["Al", 0.5871, 0.9706, 0.8567], ["Al", 0.299, 0.0633, 0.8086], ["O", 0.5756, 0.2523, 0.8155], ["O", 0.0319, 0.4402, 0.4799], ["O", 0.7239, 0.7154, 0.5541]]}, "structure_after_r2scan": {"lattice_angstrom": [[10.88, 0.0, 0.0], [0.0, 10.88, 0.0], [0.0, 0.0, 31.19]], "sites_fractional": [["Si", 0.0111, 0.0411, 0.4342], ["Si", 0.2324, 0.2274, 0.4307], ["Si", 0.035, 0.506, 0.4308], ["Si", 0.2289, 0.7308, 0.435], ["Si", 0.5328, 0.0244, 0.442], ["Si", 0.7277, 0.2466, 0.435], ["Si", 0.5207, 0.5375, 0.4382], ["Si", 0.7436, 0.7145, 0.443], ["Si", 0.136, 0.3712, 0.3863], ["Si", 0.3821, 0.1151, 0.3947], ["Si", 0.1165, 0.8802, 0.3965], ["Si", 0.3806, 0.6371, 0.3922], ["Si", 0.615, 0.3837, 0.3938], ["Si", 0.8714, 0.1408, 0.3907], ["Si", 0.6373, 0.8717, 0.4003], ["Si", 0.8736, 0.6123, 0.3942], ["Si", 0.0005, 0.2532, 0.3462], ["Si", 0.2492, 0.9964, 0.3505], ["Si", 0.9965, 0.7487, 0.351], ["Si", 0.2597, 0.5056, 0.3476], ["Si", 0.4972, 0.2497, 0.3499], ["Si", 0.7511, 0.9997, 0.3507], ["Si", 0.5085, 0.7597, 0.3501], ["Si", 0.7477, 0.497, 0.3487], ["Si", 0.125, 0.125, 0.3052], ["Si", 0.375, 0.375, 0.3052], ["Si", 0.125, 0.625, 0.3052], ["Si", 0.375, 0.875, 0.3052], ["Si", 0.625, 0.125, 0.3052], ["Si", 0.875, 0.375, 0.3052], ["Si", 0.625, 0.625, 0.3052], ["Si", 0.875, 0.875, 0.3052], ["Si", 0.0, 0.0, 0.2616], ["Si", 0.25, 0.25, 0.2616], ["Si", 0.0, 0.5, 0.2616], ["Si", 0.25, 0.75, 0.2616], ["Si", 0.5, 0.0, 0.2616], ["Si", 0.75, 0.25, 0.2616], ["Si", 0.5, 0.5, 0.2616], ["Si", 0.75, 0.75, 0.2616], ["Si", 0.125, 0.375, 0.218], ["Si", 0.375, 0.125, 0.218], ["Si", 0.125, 0.875, 0.218], ["Si", 0.375, 0.625, 0.218], ["Si", 0.625, 0.375, 0.218], ["Si", 0.875, 0.125, 0.218], ["Si", 0.625, 0.875, 0.218], ["Si", 0.875, 0.625, 0.218], ["Si", 0.0, 0.25, 0.1744], ["Si", 0.25, 0.0, 0.1744], ["Si", 0.0, 0.75, 0.1744], ["Si", 0.25, 0.5, 0.1744], ["Si", 0.5, 0.25, 0.1744], ["Si", 0.75, 0.0, 0.1744], ["Si", 0.5, 0.75, 0.1744], ["Si", 0.75, 0.5, 0.1744], ["Si", 0.125, 0.125, 0.1308], ["Si", 0.375, 0.375, 0.1308], ["Si", 0.125, 0.625, 0.1308], ["Si", 0.375, 0.875, 0.1308], ["Si", 0.625, 0.125, 0.1308], ["Si", 0.875, 0.375, 0.1308], ["Si", 0.625, 0.625, 0.1308], ["Si", 0.875, 0.875, 0.1308], ["Si", 0.9989, 0.9983, 0.0851], ["Si", 0.2537, 0.2492, 0.0886], ["Si", 0.9961, 0.5023, 0.0873], ["Si", 0.2494, 0.7527, 0.0858], ["Si", 0.498, 0.9986, 0.0858], ["Si", 0.7514, 0.249, 0.0882], ["Si", 0.4999, 0.4971, 0.0877], ["Si", 0.7503, 0.7512, 0.0847], ["Si", 0.1238, 0.372, 0.0476], ["Si", 0.3708, 0.1259, 0.0428], ["Si", 0.1299, 0.8801, 0.0392], ["Si", 0.3793, 0.624, 0.0436], ["Si", 0.6242, 0.3684, 0.0451], ["Si", 0.8658, 0.1231, 0.0426], ["Si", 0.6247, 0.8784, 0.0399], ["Si", 0.8753, 0.6223, 0.0395], ["Si", 0.0091, 0.2379, 0.005], ["Si", 0.2233, 0.0386, 0.996], ["Si", 0.0253, 0.7299, 0.999], ["Si", 0.2267, 0.5173, 0.0061], ["Si", 0.5169, 0.231, 0.0013], ["Si", 0.724, 0.0256, 0.9942], ["Si", 0.5228, 0.7255, 0.9999], ["Si", 0.7214, 0.5096, 0.0003], ["O", 0.974, 0.0571, 0.8907], ["Al", 0.9652, 0.2669, 0.5912], ["O", 0.8862, 0.4227, 0.7961], ["Al", 0.7095, 0.213, 0.8522], ["Al", 0.0948, 0.4103, 0.9343], ["N", 0.7192, 0.1779, 0.6434], ["O", 0.5294, 0.8655, 0.7189], ["Al", 0.6226, 0.4539, 0.9011], ["Al", 0.5834, 0.6007, 0.5247], ["O", 0.6331, 0.1354, 0.4478], ["O", 0.7214, 0.0402, 0.8649], ["Al", 0.5743, 0.2183, 0.6651], ["Al", 0.0544, 0.0547, 0.8342], ["O", 0.8161, 0.2927, 0.5687], ["Al", 0.5417, 0.7484, 0.6803], ["O", 0.4454, 0.1182, 0.6631], ["O", 0.5686, 0.178, 0.567], ["O", 0.8495, 0.3075, 0.8728], ["O", 0.2542, 0.2703, 0.628], ["O", 0.5369, 0.8945, 0.5781], ["O", 0.2235, 0.5153, 0.5311], ["O", 0.74, 0.6884, 0.7981], ["Al", 0.5689, 0.0239, 0.5407], ["Al", 0.0878, 0.7936, 0.5681], ["O", 0.126, 0.6228, 0.4403], ["O", 0.5374, 0.2394, 0.7228], ["O", 0.9306, 0.953, 0.8144], ["Al", 0.7474, 0.5221, 0.8053], ["Al", 0.3822, 0.8413, 0.5942], ["Al", 0.307, 0.6646, 0.5288], ["N", 0.9948, 0.2732, 0.6491], ["Al", 0.8641, 0.4004, 0.9213], ["O", 0.4569, 0.0515, 0.873], ["O", 0.3349, 0.8797, 0.8124], ["O", 0.3176, 0.2003, 0.8208], ["Al", 0.4084, 0.8674, 0.7589], ["O", 0.0186, 0.6595, 0.5476], ["N", 0.9656, 0.3101, 0.9563], ["O", 0.8597, 0.5163, 0.6776], ["Al", 0.519, 0.3323, 0.5746], ["O", 0.7894, 0.1714, 0.799], ["O", 0.8787, 0.7603, 0.68], ["N", 0.8621, 0.7872, 0.8737], ["O", 0.4548, 0.3098, 0.9629], ["O", 0.6301, 0.6227, 0.9901], ["Al", 0.3198, 0.9824, 0.8998], ["O", 0.7338, 0.0417, 0.5422], ["O", 0.0478, 0.8694, 0.7154], ["Al", 0.9736, 0.3459, 0.8358], ["O", 0.454, 0.6628, 0.5502], ["Al", 0.3017, 0.0963, 0.6378], ["Al", 0.7305, 0.1582, 0.5855], ["O", 0.6556, 0.6734, 0.7163], ["O", 0.7839, 0.9755, 0.9497], ["Al", 0.1725, 0.9777, 0.7285], ["Al", 0.7184, 0.7059, 0.8575], ["O", 0.4716, 0.7589, 0.9537], ["Al", 0.5351, 0.3273, 0.7705], ["Al", 0.3824, 0.1504, 0.7154], ["O", 0.9363, 0.0274, 0.4786], ["Al", 0.1547, 0.7183, 0.7411], ["N", 0.2133, 0.0985, 0.6902], ["O", 0.3678, 0.3479, 0.5553], ["O", 0.3801, 0.0405, 0.7577], ["Al", 0.1164, 0.5886, 0.8125], ["Al", 0.395, 0.5967, 0.7952], ["O", 0.4425, 0.4976, 0.4824], ["O", 0.6284, 0.9205, 0.8031], ["O", 0.3328, 0.8236, 0.8959], ["O", 0.1141, 0.4374, 0.8347], ["O", 0.6182, 0.1305, 0.9822], ["O", 0.5052, 0.3473, 0.6332], ["Al", 0.2928, 0.6294, 0.6563], ["Al", 0.3286, 0.4078, 0.5035], ["O", 0.4844, 0.5323, 0.9148], ["O", 0.9152, 0.0203, 0.6688], ["Al", 0.0412, 0.1657, 0.927], ["O", 0.0726, 0.3711, 0.5672], ["O", 0.9836, 0.5188, 0.911], ["Al", 0.9656, 0.7921, 0.8232], ["O", 0.0612, 0.216, 0.8256], ["Al", 0.8641, 0.1763, 0.6702], ["Al", 0.8848, 0.9051, 0.7066], ["Al", 0.7755, 0.0015, 0.7967], ["O", 0.0204, 0.6971, 0.7781], ["O", 0.1269, 0.1305, 0.4461], ["N", 0.1023, 0.1295, 0.9801], ["Al", 0.9306, 0.9547, 0.6111], ["Al", 0.036, 0.7671, 0.6691], ["Al", 0.641, 0.7843, 0.7611], ["O", 0.4993, 0.9932, 0.4923], ["N", 0.2356, 0.592, 0.7704], ["O", 0.1293, 0.2828, 0.8998], ["Al", 0.3838, 0.4093, 0.9287], ["O", 0.3655, 0.5288, 0.6929], ["O", 0.7866, 0.8935, 0.6086], ["O", 0.8375, 0.7559, 0.4816], ["Al", 0.1516, 0.2565, 0.6781], ["O", 0.282, 0.2886, 0.4743], ["Al", 0.8565, 0.6732, 0.5285], ["Al", 0.2773, 0.4539, 0.7358], ["Al", 0.6702, 0.8003, 0.5926], ["Al", 0.0384, 0.4982, 0.5285], ["O", 0.7686, 0.3089, 0.4797], ["Al", 0.4553, 0.2239, 0.8575], ["O", 0.3178, 0.3093, 0.7067], ["O", 0.7809, 0.9168, 0.7471], ["N", 0.71, 0.538, 0.8619], ["O", 0.2757, 0.5014, 0.6216], ["O", 0.6756, 0.41, 0.7706], ["O", 0.9733, 0.8948, 0.5524], ["Al", 0.7645, 0.3888, 0.5267], ["O", 0.4159, 0.4385, 0.7762], ["N", 0.6305, 0.6216, 0.4662], ["Al", 0.8026, 0.3054, 0.7666], ["O", 0.9936, 0.7684, 0.9498], ["O", 0.6013, 0.2929, 0.8875], ["O", 0.1126, 0.3973, 0.7108], ["O", 0.6485, 0.7062, 0.6392], ["N", 0.102, 0.7163, 0.8543], ["Al", 0.766, 0.6438, 0.6765], ["O", 0.8677, 0.2749, 0.718], ["O", 0.3078, 0.9813, 0.6017], ["O", 0.2983, 0.017, 0.9518], ["O", 0.2428, 0.4575, 0.9535], ["O", 0.141, 0.0242, 0.782], ["Al", 0.9896, 0.6917, 0.9014], ["O", 0.277, 0.7516, 0.4838], ["O", 0.7316, 0.4514, 0.9479], ["O", 0.9372, 0.1028, 0.5817], ["O", 0.3678, 0.6408, 0.8494], ["O", 0.615, 0.4399, 0.5459], ["Al", 0.8903, 0.0138, 0.5294], ["Al", 0.2085, 0.2941, 0.8492], ["O", 0.2468, 0.7606, 0.5713], ["Al", 0.9571, 0.3972, 0.6889], ["O", 0.0547, 0.8429, 0.6221], ["O", 0.3512, 0.3373, 0.8796], ["O", 0.2643, 0.8377, 0.7328], ["O", 0.4014, 0.7484, 0.6454], ["Al", 0.8442, 0.9545, 0.8987], ["Al", 0.3635, 0.3923, 0.6568], ["Al", 0.4537, 0.704, 0.9013], ["O", 0.5843, 0.7902, 0.8752], ["O", 0.1238, 0.616, 0.9902], ["O", 0.2027, 0.0221, 0.8612], ["O", 0.1512, 0.6663, 0.6834], ["Al", 0.2658, 0.7725, 0.8492], ["O", 0.8659, 0.5108, 0.5307], ["O", 0.4854, 0.7186, 0.7762], ["Al", 0.2299, 0.393, 0.5827], ["Al", 0.5784, 0.9471, 0.8564], ["Al", 0.2883, 0.0415, 0.8076], ["O", 0.5648, 0.2286, 0.815], ["O", 0.0291, 0.4402, 0.4771], ["O", 0.7075, 0.6923, 0.5523]]}, "definitions": "The barrier for holes is the channel's valence edge less the insulator's, and that for electrons is the insulator's conduction edge less the channel's. By our own rule, the glass's valence edge passes over one filled level for every 20 anions, which in oxides usually puts it 0.2 to 0.7 eV under the highest, and with nitrogen can put it further. Its conduction edge passes over up to as many empty levels that are spread over fewer than ten atoms.", "run_times": ["r²SCAN and HSE06 on the channel's crystal in our DFT code (8 atoms): 26 s on 16 vCPUs (Intel Xeon).", "melt, quench and vibrations of the glass with PET-MAD, 6 runs (124 atoms): 1,336 to 3,092 s each on 4 vCPUs (AMD EPYC, Intel Xeon).", "r²SCAN relaxation of the glass in our DFT code, 6 runs (124 atoms): 96 to 401 s each on 16 vCPUs (AMD EPYC, Intel Xeon).", "levels of the glass in our DFT code, once with HSE06 and twice with dielectric-dependent PBE0, 6 runs (124 atoms): 102 to 258 s each on 16 vCPUs (AMD EPYC, Intel Xeon).", "melt and quench of the insulator on the channel with PET-MAD, 10 runs (244 atoms): 750 to 1,650 s each on 16 vCPUs (AMD EPYC, Intel Xeon).", "r²SCAN relaxation of the stack in our DFT code, 10 runs (244 atoms): 73 to 228 s each on 16 vCPUs (AMD EPYC, Intel Xeon)."]}